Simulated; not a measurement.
{"formula": "Sc4PS2", "space_group": "Cmcm", "property": "orbital make-up of the electronic states", "method": {"name": "r²SCAN, with Löwdin's projections of the states", "program": "our DFT code", "known_error": "In our tests on 61 crystals, our DFT code and VASP agreed within 0.05 eV on a centre and 1 point on a share nine times in ten, but another choice of orbitals often changes a share by 10 to 60% of itself, and typically moves a centre by 0.1 eV, or by 0.3 for an early metal's d and 0.7 for a metal's p."}, "notes": ["Our DFT code projects the states on free atoms' orbitals, made orthogonal by Löwdin's method, and our own script averages over energy, so counts and shares are approximate.", "A shell's centre is the mean energy of the middle 80% of its filled states, over all its element's atoms, and its marks are the means around their 10% and 90% points. Its count includes its share of the bonds, so a formally empty shell has one too.", "Energies are from the Fermi level, and states are counted down to −17 eV. A shell may have gaps between its marks, so its centre is a mean and needn't be a level. Weight in a distant band can pull a mark far out, and the centre too.", "Densities of states are of both spins, and are converged to about 5%, except beside narrow peaks and in dips. Those at the Fermi level are averaged over about 0.1 eV, so beside a steep edge they take in its tail.", "The rest of the states lies in shells that aren't named, such as most elements' outer s, or in no orbital, as between the atoms. Most metals' empty p shells aren't projected on, so their neighbours' counts and shares take in part of that weight.", "The d shell of Sc is wide enough to take in part of the neighbours' states, so its weight in the filled states and at the Fermi level can be too high."], "structure": {"cell": {"a": 3.643, "b": 11.894, "c": 12.075}, "sites": [["Sc", "4a", 0, 0, 0], ["Sc", "4c", 0, 0.4497, 0.25], ["Sc", "8f", 0, 0.2751, 0.6238], ["P", "4c", 0, 0.1064, 0.25], ["S", "8f", 0, 0.3635, 0.0628]], "relaxed_in": "r²SCAN", "starting_structure": "a calculated one from the Alexandria database"}, "values": {"filled_shells": {"Sc 3d": {"electrons_per_atom": 2.0, "centre_eV": -2.55, "lower_mark_eV": -8.1, "upper_mark_eV": -0.2}, "P 3p": {"electrons_per_atom": 4.1, "centre_eV": -3.56, "lower_mark_eV": -4.9, "upper_mark_eV": -2.8}, "S 3p": {"electrons_per_atom": 4.7, "centre_eV": -5.58, "lower_mark_eV": -6.6, "upper_mark_eV": -4.4}}, "states_at_the_fermi_level_per_eV_per_atom": 0.62, "mean_states_per_eV_per_atom_in_ranges_from_the_fermi_level": {"−1.5 to 0 eV": 0.48, "−0.3 to 0 eV": 0.66, "0 to 0.3 eV": 0.48, "0 to 1.5 eV": 0.68}, "shares_at_the_fermi_level_percent": {"Sc 3d": 84, "S 3p": 3, "P 3p": 1, "the rest": 12}, "states_at_the_fermi_level_per_eV_per_atom_of_its_element": {"Sc 3d": 0.92, "P 3p": 0.036, "S 3p": 0.064}}, "ground_state": {"method": "r²SCAN", "program": "our DFT code", "energy_above_hull_meV_per_atom": 43, "magnetic_order": "none"}, "notes_on_the_results": {"notes": ["Within 1.5 eV of the Fermi level the density of states, per eV and atom and averaged over about 0.1 eV, is highest (0.92) at +1.20 eV. Within 1.5 eV of the Fermi level it is lowest (0.013) at the lower end of that range."]}, "run_times": {"this_property": ["Our DFT code, r²SCAN single point with density of states (14 atoms, 300 k-points, 2,166-point k-mesh for the density of states): 54 s on 16 vCPUs (AMD EPYC)."]}}